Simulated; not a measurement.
{"material": "amorphous Si₇₇Y₁₈B₅ oxynitride with 43% N", "nominal_atomic_percent": {"B": 1.96, "N": 26.15, "O": 34.66, "Si": 30.18, "Y": 7.05}, "how_its_cells_were_made": "The learned potential PET-MAD-S 1.6 cooled 6 melts of about 100 atoms (starting temperature 3700 to 4300 K) at 100 to 120 K/ps, with its pressure corrected to DFT's, to 45% of their starting temperature, and then to 300 K in a few ps. VASP, in r²SCAN+rVV10 without spin, then relaxed each glass's atoms and volume at 0 K. Springs kept the hot anions from pairing. So fast a quench leaves more disorder than a real glass has, and the composition may really crystallise or unmix.", "cell": "Number 6 of 6. One cell's values scatter about the glass's.", "atoms_in_the_cell": {"B": 2, "N": 25, "O": 34, "Si": 29, "Y": 7}, "structure": {"method": "A learned potential's quench, last relaxed in r²SCAN+rVV10 by our DFT code.", "cubic_cell_side_angstrom": 10.735, "positions_angstrom": {"B": [[8.81, 1.46, 3.72], [6.86, 0.85, 7.46]], "N": [[9.51, 3.19, 8.42], [8.29, 4.21, 0.39], [7.04, 4.05, 8.57], [8.0, 1.81, 10.11], [5.61, 1.29, 6.83], [9.7, 9.36, 7.8], [5.2, 6.21, 8.79], [5.12, 10.62, 4.58], [3.93, 8.74, 8.13], [6.83, 10.42, 8.31], [5.3, 4.16, 10.61], [3.37, 1.83, 5.84], [1.04, 10.51, 6.01], [2.3, 7.29, 2.65], [4.28, 3.52, 7.96], [0.87, 7.86, 6.36], [2.79, 10.37, 10.62], [5.21, 6.65, 2.42], [6.42, 4.31, 2.38], [2.46, 6.14, 8.3], [8.38, 2.81, 3.82], [7.65, 8.96, 5.94], [8.06, 6.45, 3.21], [5.42, 0.59, 10.55], [9.63, 8.87, 3.73]], "O": [[6.86, 1.61, 1.98], [1.41, 9.67, 8.55], [10.52, 0.05, 10.67], [10.46, 6.37, 4.53], [1.4, 7.12, 10.71], [5.77, 8.54, 10.19], [4.1, 0.89, 2.12], [7.53, 10.25, 0.31], [2.61, 4.85, 10.69], [5.65, 2.55, 4.24], [3.31, 2.34, 0.19], [5.81, 7.35, 4.77], [1.41, 0.93, 1.75], [0.31, 5.1, 9.44], [7.08, 8.94, 3.18], [9.09, 6.83, 6.79], [0.75, 9.14, 1.5], [6.88, 6.36, 0.15], [10.4, 6.86, 2.03], [8.14, 0.36, 4.19], [1.22, 1.94, 4.25], [1.45, 3.19, 7.83], [8.01, 1.42, 7.02], [7.47, 7.73, 8.47], [0.19, 5.03, 6.72], [0.34, 3.41, 2.22], [9.89, 1.08, 2.87], [6.54, 5.09, 5.99], [3.74, 4.19, 2.11], [4.31, 9.13, 2.45], [2.6, 10.52, 3.99], [4.13, 6.53, 6.44], [3.44, 0.7, 8.35], [4.44, 5.06, 4.44]], "Si": [[0.54, 9.33, 7.2], [3.85, 7.03, 8.06], [1.09, 7.5, 1.49], [1.24, 10.52, 0.6], [8.24, 3.41, 9.6], [6.93, 1.17, 0.42], [10.56, 6.56, 6.21], [8.49, 8.31, 7.29], [0.16, 4.06, 8.19], [6.65, 7.34, 3.32], [5.01, 1.43, 5.23], [8.13, 9.46, 4.44], [4.1, 1.9, 7.5], [2.96, 9.95, 8.87], [3.89, 0.86, 0.49], [3.86, 7.62, 2.41], [6.39, 7.15, 9.55], [9.52, 7.19, 3.45], [0.62, 1.95, 2.74], [6.29, 10.02, 9.83], [6.82, 2.8, 3.12], [4.11, 10.51, 3.28], [6.72, 4.78, 0.66], [2.02, 0.88, 5.22], [5.43, 4.43, 8.86], [5.34, 5.97, 5.51], [1.73, 5.81, 9.74], [3.74, 3.86, 0.5], [4.91, 4.96, 2.87]], "Y": [[2.68, 4.49, 6.69], [5.55, 9.42, 6.53], [1.15, 8.82, 4.41], [9.24, 10.0, 1.64], [7.99, 3.64, 6.63], [9.35, 0.71, 8.71], [9.27, 4.51, 2.29]]}}, "density": {"method": "The volume that VASP's r²SCAN+rVV10 gave after the learned potential's quench.", "known_error": "It was 4% from the measured density (root mean square) in 45 oxide glasses and dense films.", "g_per_cm3": 3.16}, "thermal_conductivity": {"method": "Calculated by the harmonic theory of Allen and Feldman, in r²SCAN+rVV10 without spin, by our plane-wave PAW DFT code. That relaxed the cell's atoms again at its volume, to 0.003 eV/Å, and found its force constants by perturbation theory, at 500 eV and Γ. They were interpolated to 4×4×4 wavevectors, with the long-ranged forces of the Born charges. A mode's diffusivity sums its couplings to the others by the heat flux, and we gave that sum's delta function a Gaussian's standard deviation of 1.6 meV, which is four spacings of the lower half of the modes. The modes have Bose–Einstein statistics, and the structure is frozen at every temperature. Anharmonicity, the long free paths of sound waves, any electrons' heat and a film's interfaces are left out.", "known_error": "It usually reads low, and it failed its check on films. For about 55 bulk oxide glasses at room temperature, it gave a median 0.8 of the measured value, and 0.65 to 1.1 for eight in ten. About a quarter of those were measured as diffusivities, which we multiplied by our own heat capacities. For 19 oxide and nitride films the median was 0.8 too, but that range was 0.5 to 1.6, and it predicted the changes between one laboratory's films no better than assuming none. In–Zn and In–Ga–Zn oxides read 0.45 to 0.75, and no oxide of Hf or Zr could be checked. Other temperatures are nearly unchecked, and the cold values can be much lower still, as Si₃N₄'s was at 100 K.", "at_300_k_w_per_m_k": 0.881, "along_x_y_and_z_at_300_k_w_per_m_k": [0.897, 0.862, 0.884], "by_temperature_w_per_m_k": {"100 K": 0.386, "150 K": 0.57, "200 K": 0.706, "250 K": 0.806, "300 K": 0.881, "400 K": 0.984, "500 K": 1.05, "600 K": 1.09}}, "dielectric_response": {"method": "Perturbation theory in r²SCAN+rVV10 by our DFT code, on a shifted 2×2×2 mesh, with the ions' part from the harmonic modes at Γ. One soft mode can dominate that part in a cell.", "known_error": "These weren't themselves checked against measurements. In 356 oxide cells both constants were a median 2% above those of a method in VASP, whose static constant erred by about 25% against measured oxides. That one was 1.6 to 1.8 times too high for five of nine films with much La or Zr, and only 0.4 to 0.6 of the four highest measured constants, those of Nb₂O₅, SrTa₂O₆, LaLuO₃ and a bismuth borate.", "electronic_dielectric_constant": 3.28, "static_dielectric_constant": 7.78, "mean_born_charges_e": {"B": 2.06, "N": -2.28, "O": -1.92, "Si": 3.23, "Y": 3.51}}, "run_times": ["r²SCAN+rVV10 relaxation, perturbation theory with a field and Allen–Feldman sums in our DFT code (97 atoms): 409 s on 16 vCPUs (AMD EPYC)."]}